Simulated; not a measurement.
{"formula": "HfTaCu2Ge4", "space_group": "P4mm", "property": "plasma frequency and Fermi velocity", "method": {"name": "r²SCAN", "program": "The DFT code and BoltzTraP2 26.3.1", "known_error": "In our tests on 28 metals, its plasma frequencies missed the measured ones by 13% in the median and were mostly too high, most of all in the magnets Fe and FeSn, at 1.7 and 2.6 times the measured."}, "notes": ["BoltzTraP2 interpolated the bands from 1001 irreducible k-points. The sums over the Fermi surface are at 300 K, without spin–orbit coupling. The plasma frequency is Drude's, unscreened. All electrons are taken to have one mean free path λ, which isn't calculated. Correlations that make electrons heavier are left out."], "structure": {"cell": {"a": 3.705, "c": 9.067}, "sites": [["Hf", "1a", 0, 0, 0], ["Ta", "1b", 0.5, 0.5, 0.4637], ["Cu", "2c", 0.5, 0, 0.7299], ["Ge", "1a", 0, 0, 0.5522], ["Ge", "1b", 0.5, 0.5, 0.9095], ["Ge", "2c", 0.5, 0, 0.2383]], "relaxed_in": "r²SCAN", "starting_structure": "a calculated one from the Open Quantum Materials Database"}, "values": {"plasma_frequency_eV": 3.49, "rms_fermi_velocity_1e5_m_per_s": 6.74, "resistivity_times_mean_free_path_1e-16_ohm_m2": 28.3, "lowest_plasma_frequency_eV": 1.88, "highest_plasma_frequency_eV": 4.06, "resistivity_times_mean_free_path_along_best_axis_1e-16_ohm_m2": 21.3, "resistivity_times_mean_free_path_along_worst_axis_1e-16_ohm_m2": 82.0}, "ground_state": {"method": "r²SCAN", "program": "dft", "energy_above_hull_meV_per_atom": 3, "magnetic_order": "none"}, "notes_on_the_results": {"notes": ["The plasma frequency is 4.06 eV in the ab plane and 1.88 along c, with a root mean square of 3.49. On their own k-mesh, these sums have 0.16 states per eV and atom at the Fermi level.", "The resistivity times λ is 21.3 × 10⁻¹⁶ Ω m² in the ab plane and 82.0 along c, with a harmonic mean of 28.3."]}, "run_times": {"this_property": ["r²SCAN single point with band energies, 2 runs (8 atoms, 384 k-points): 25 s (bands at 72 k-points) and 33 s (bands at 165 k-points) on 4 vCPUs (AMD EPYC).", "r²SCAN single point with band energies, 5 runs (8 atoms, 384 k-points): from 15 s (bands at 320 k-points) to 36 s (bands at 1,001 k-points) on 16 vCPUs (AMD EPYC), summing to 1.9 min.", "BoltzTraP2, band interpolation and Boltzmann transport, 4 runs (8 atoms, 4 bands): from 4 s (72 irreducible k-points) to 9 s (1,001 irreducible k-points) on 4 vCPUs (AMD EPYC), summing to 24 s.", "Together these used 37 vCPU-minutes."]}}